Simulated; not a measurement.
{"formula": "Cs2LiVI6", "space_group": "C2/m", "property": "refractive index and optical absorption", "method": {"name": "r²SCAN+U+rVV10 by independent particles, moved to HSE06's gap, without excitons, local fields, phonons or spin–orbit coupling", "program": "dft", "known_error": "We have no test on magnets, and in our tests on 54 other crystals with direct gaps over 1.2 eV, it missed the refractive index measured below the gap by 3% on average."}, "notes": ["In a magnet one shift for all transitions is crude, and those within an ion's own shell, which colour many such crystals, are missing. If p, d or f levels of I form a band edge, spin–orbit coupling mixes them, which can brighten a weak or forbidden transition, though not one that parity forbids.", "Spin–orbit coupling, which is left out, narrows the band gap by an estimated 0.08 eV, and may move the onsets by as much.", "HSE06 can hold up moments and open a false gap in a compound that is really a metal, as many with one d electron or a mixed valence are.", "The onsets share the error of HSE06's gap. In our tests on 44 magnetic insulators of 3d metals, HSE06 missed the measured gap, mostly an edge of absorption, by 0.7 eV on average, and was usually too wide.", "The remaining notes are on the crystal's structure and ground state.", "In our tests on five chlorides and bromides, the gap in r²SCAN with a U was up to 1.5 eV too narrow.", "r²SCAN+U+rVV10 can choose the wrong magnetic order, or give one to a crystal that really has none.", "With a U, an order of the d orbitals can distort a crystal far more than it really does."], "values": {"refractive_index_at_long_wavelengths": 2.06, "electronic_permittivity": 4.23, "refractive_index_at_589_nm": 2.46, "refractive_index_at_589_nm_by_polarisation": {"at 6° from b": 2.37, "at 35° from c": 2.43, "at 36° from a": 2.59}, "birefringence_at_long_wavelengths": 0.02, "birefringence_at_589_nm": 0.211, "abbe_number": null, "onset_of_direct_absorption_at_1_per_μm_eV": 2.05, "onset_above_band_gap_eV": 0.2, "onset_of_direct_absorption_at_10_per_μm_eV": 3.3, "direct_absorption_at_589_nm_per_μm": 5.6, "efficiency_of_an_ideal_solar_cell_0.5_μm_thick_by_direct_absorption_percent": 18.8}, "structure": {"cell": {"a": 13.95, "b": 8.061, "c": 6.843, "beta": 90.46}, "sites": [["Cs", "4i", 0.3318, 0, 0.2548], ["Li", "2a", 0, 0, 0], ["V", "2c", 0, 0, 0.5], ["I", "4i", 0.1638, 0, 0.7393], ["I", "8j", 0.081, 0.2457, 0.2661]], "relaxed_in": "r²SCAN+U+rVV10 (U = 1 eV on V)", "starting_structure": "a calculated one, made by putting other elements into a structure from the Materials Project or the Crystallography Open Database and relaxing it with the learned potential PET-OMat"}, "ground_state": {"method": "r²SCAN+U+rVV10", "program": "dft", "energy_above_hull_meV_per_atom": 0, "magnetic_order": "antiferromagnetic"}, "notes_on_the_results": {"notes": ["Every transition is moved up by 0.88 eV, which makes the least direct gap 1.85 eV, as in HSE06. That is also its band gap.", "The transition across r²SCAN+U+rVV10's least direct gap is forbidden or nearly so: its Kane energy 2|p|²/m is under 0.01 eV. The first transition at that point whose mean Kane energy is 1 eV or more lies 2.47 eV higher.", "The polarisations' onsets lie close together: their spread, from where one reaches 1 per μm to where all do, is 0.05 eV.", "Up to 9 eV, the mean ε₂, smoothed by 0.1 eV, has 5 peaks, of which the lowest in energy and the most prominent are 1.4 at 2.3 eV, 2.5 at 3.5 eV, 2.9 at 4.6 eV and 2.4 at 5.4 eV.", "Light of 589 nm lies above the direct gap, so the index there is the real part of a complex one, which we haven't tested and which can change fast with the wavelength. The mean index doesn't rise from 656 nm to 486, where it is 2.24 and 2.09, so it has no Abbe number.", "Sunlight (AM1.5G) offers 18.2 mA/cm² above the band gap of 1.85 eV, of which a film 500 nm thick on a mirror, with no reflection at its front, absorbs 13.2. With only the radiative loss of a perfect absorber with that gap, a film's efficiency would be 18.8%.", "The remaining notes are on the crystal's structure and ground state.", "The crystal's relaxation began in space group P-3m1 with 10 atoms in the primitive cell, and didn't keep that symmetry."]}, "run_times": {"this_property": ["HSE06 single point with band energies (20 atoms, 12 k-points, bands at 7 k-points, spin-polarised): 3.0 min on 32 vCPUs (Intel Xeon).", "r²SCAN+U+rVV10 single point with independent-particle optics (20 atoms, 64 k-points, 32-point k-mesh for the optics, 275 bands, k·p interpolation between the k-points, spin-polarised): 4.7 min on 16 vCPUs (Intel Xeon).", "r²SCAN+U+rVV10 single point with independent-particle optics (20 atoms, 64 k-points, 1 k-point for the optics, 45 empty bands, spin-polarised): 4.5 min on 16 vCPUs (Intel Xeon).", "Together these used 4.0 vCPU-hours."]}}